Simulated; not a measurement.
{"title": "HF splitting its H–F bond, from starts over AlF₂ and N, on AlN(0001), with three F for every four top Al atoms", "sort": "a cation's further halogenation", "process": "chemical etching, by neutral molecules or atoms in a vacuum, with no ions, light or solvent", "equation": "*AlF₂ + HF(g) → *AlF₂–F + H (on 1 N)", "notation": "A star marks an atom that is bound to the rest of the solid, a dot a dangling bond, and (g) one molecule or atom in the gas. A cation is written with every halogen that touches it, shared ones included, and without its other anions, so that isn't its valence.", "surface": "AlN(0001), with three F for every four top Al atoms.", "molecules": ["HF, hydrogen fluoride"], "series": [{"series": "A molecule parts over two of the surface's atoms (the proton's relay: none; the surface: AlN(0001), with three F for every four top Al atoms; the site: 1; the cation's halogens: F₂; the atoms to which its halves are drawn: Al and N)", "what_changes": "the etchant", "here": "HF"}, {"series": "A molecule parts over two of the surface's atoms (the etchant: HF; the surface: AlN(0001), with three F for every four top Al atoms; the site: 1; the cation's halogens: F₂; the atoms to which its halves are drawn: Al and N)", "what_changes": "the proton's relay", "here": "none"}, {"series": "A molecule parts over two of the surface's atoms (the etchant: HF; the proton's relay: none; the cation's halogens: F₂; the atoms to which its halves are drawn: a cation and N)", "what_changes": "the surface and its site", "here": "AlN(0001), with three F for every four top Al atoms; site 1, Al and N"}], "method": {"slab": "The slab was cut from the bulk crystal, with 4 bilayers, and H on three in four of the back's N atoms, which fills its bands. The lowest 2 bilayers and those H are held. The top's arrangement is the lowest in DFT of several that annealing with the learned potential PET-MAD-S proposed. For this record DFT relaxed all but the 57 held atoms of the slab's 114 (Al₄₈N₄₈H₉F₉), in a periodic cell of 10.75 by 10.75 Å at 120° (1.00 nm²) that is 25 Å high. The cell's sides and the held atoms' places were set beforehand, with our DFT code, another plane-wave PAW code.", "dft": "Plane-wave PAW DFT in VASP 6.6.1, with a cutoff of 500 eV, the Γ point alone, Gaussian smearing of 0.01 eV and a dipole correction. Each gas is one molecule in a box, at the same cutoff. The PAW datasets are VASP's Al, F_GW_new, H_GW and N_GW_new, whose projectors are applied in real space on slabs. Structures were converged on r²SCAN+rVV10's own forces, to 0.03 eV/Å unless a doubt says otherwise, by our optimiser, in which a learned potential only chooses the next point. Each energy is then a single point from a fresh start, with its total moment held at a whole number. Where a closed shell on a slab had orbitals that polarise easily, or a narrow gap, a start with opposed moments was tried too, and a triplet if that won, if the gap was narrow or, in r²SCAN+rVV10, if one atom had filled and empty levels close together. A molecule with a small gap was tried at other total moments. Other methods began from r²SCAN+rVV10's moments, and on a slab kept an open shell's total. The lowest state is given, and that search can miss a lower one. The values in HSE06-D3(BJ), rev-vdW-DF2 and RPBE are such single points on r²SCAN+rVV10's structures, and not those methods' own minima or saddles. RPBE has no dispersion term, so can put a state that dispersion binds, as it does a large adsorbed molecule, far too high. Short launches in RPBE start each run, seed its spins, and print the charges of r²SCAN+rVV10's orbitals, which they then hold still. Their energies and forces, of which VASP can warn, aren't used. HSE06's exact exchange is on VASP's coarser grid (PRECFOCK = Fast), which by an estimate puts about 1% of such cases off by 0.02 to 0.05 eV, or over 10% of a small value.", "search": "Paths were searched with the potential PET-MAD (PET-MAD-S 1.6, learned from r²SCAN without spin), with D3(BJ) added. From 3 choices of reacting atoms it relaxed 97 poses with the bonds half made, tried to climb from 3 of them to saddles, and drove the bonds from 10 other starts, and found 12 paths, repeats included. 2 of the lowest paths were then tried in DFT. The record gives one that runs downhill from the gas if there is one, and otherwise the lowest, preferring those without side reactions. Each saddle has a negative curvature in DFT, and was followed down on both sides. A lower path, or another reaction altogether, may exist. Any barrier between the gas and the path's start wasn't searched for in DFT. Beside those counts, a second search from 23 new starts, with another learned potential, offered DFT no further path.", "zero_point_terms": "They are harmonic, from the vibrations of 11 atoms at and around the reacting bonds, with all the others held. DFT's are from central differences of 0.03 Å, which soften the turning of an X–H, so that a free H₂'s or HF's reads up to about 200i cm⁻¹. "}, "known_errors": ["This sort of step hasn't been checked against measurements. Where 17 saddles from the same search were set against experiments, mostly for small molecules on silicon and metals, r²SCAN+rVV10's energy from the gas was off by 0.38 eV on average (70% of their mean size), and too low in 16. These checks, and any counts of repeated searches, are from calculations in our DFT code, another code. The quickest 26 of 28 steps that were searched afresh in both codes had the same sort of outcome, though in one a search found only a part of the path. Their r²SCAN+rVV10 barriers and other energies differed by a mean 0.018 eV (under 2%), and by at most 0.05 eV but for two reaction energies (0.13 and 0.28 eV), whose searches probably found different products. The other 2 weren't compared.", "In a random 44 steps with a whole barrier, a harder search from another seed moved that by a mean 0.04 eV (3%), and lowered no highest saddle by over 0.05 eV, but in two it found only a barrier 0.3 or 0.5 eV (5 or 48%) higher. Of eight with a partial or stray path, it lowered one by 1.05 eV (75% of those barriers' mean). Of 11 with no barrier, it gave a saddle in one. ", "Energies are electronic ones, extrapolated to no smearing, with no zero-point, thermal or entropy terms and no spin–orbit coupling. They hold for this slab and coverage, and the slab's size wasn't varied for this case."], "doubts": ["Some of these results are doubtful; see the notes after them."], "reacting_bonds": {"mechanism_searched": "The molecule's F goes to Al. Its H is drawn towards N, but may end elsewhere.", "site_and_mechanism": "over two bonded atoms", "bonds_to_form": ["Al87–F115"], "bonds_to_break": ["F115–H116"], "pairs_that_the_search_drew_together": ["N75–H116"], "bonds_free_to_break_or_stay": ["Al87–N75"]}, "outcome": "One saddle was found on the path. The reacting atom loses a halogen on the way, so the path doesn't end in the named product. The lowest product found is another form of *AlF₂–F + H (on 1 N).", "values": [{"quantity": "barrier, on a path to another product", "definition": "The energy of the saddle less that of the adsorbed complex. The path itself starts 0.20 eV above the latter, and no barrier between those two was calculated.", "eV": {"r²SCAN+rVV10": 1.29, "HSE06-D3(BJ)": 1.34, "rev-vdW-DF2": 1.23, "RPBE": 1.34}, "agreement": "The slab's 3 methods with dispersion span 0.11 eV, or 9% of r²SCAN+rVV10's value.", "zero_point_term_to_add_eV": {"r²SCAN+rVV10": -0.07}}, {"quantity": "saddle's energy from the gas, on a path to another product", "definition": "The energy of the saddle less that of the reactants apart. It's negative where the saddle lies below the gas's level.", "eV": {"r²SCAN+rVV10": -0.47, "HSE06-D3(BJ)": -0.28, "rev-vdW-DF2": -0.19, "RPBE": 0.27}, "agreement": "The slab's 3 methods with dispersion agree on the sign, and span 0.28 eV, or 60% of r²SCAN+rVV10's value. RPBE, without dispersion, has the opposite sign to r²SCAN+rVV10.", "zero_point_term_to_add_eV": {"r²SCAN+rVV10": 0.02}}, {"quantity": "reverse barrier, with further reactions", "definition": "The energy of the saddle less that of the path's end. It isn't that of the equation as written, since other bonds have changed too (in the path's end, Al87–F107 parted).", "eV": {"r²SCAN+rVV10": 0.83, "HSE06-D3(BJ)": 0.84, "rev-vdW-DF2": 0.7, "RPBE": 0.73}, "agreement": "The slab's 3 methods with dispersion span 0.14 eV, or 17% of r²SCAN+rVV10's value.", "zero_point_term_to_add_eV": {"r²SCAN+rVV10": -0.13}}, {"quantity": "adsorption energy", "definition": "The energy of the adsorbed complex less that of the reactants apart. It's negative where the gas binds, before it reacts. Only places near the reacting sites were searched.", "eV": {"r²SCAN+rVV10": -1.76, "HSE06-D3(BJ)": -1.62, "rev-vdW-DF2": -1.42, "RPBE": -1.07}, "agreement": "The slab's 3 methods with dispersion agree on the sign, and span 0.34 eV, or 19% of r²SCAN+rVV10's value. RPBE, without dispersion, has the same sign as r²SCAN+rVV10.", "zero_point_term_to_add_eV": {"r²SCAN+rVV10": 0.09}}, {"quantity": "reaction energy, with further reactions", "definition": "The energy of the path's end less that of the reactants apart. It's negative where the step releases energy. The product is the minimum in which this path ends, and may not be the lowest. It isn't that of the equation as written, since other bonds have changed too (in the path's end, Al87–F107 parted).", "eV": {"r²SCAN+rVV10": -1.3, "HSE06-D3(BJ)": -1.12, "rev-vdW-DF2": -0.89, "RPBE": -0.45}, "agreement": "The slab's 3 methods with dispersion agree on the sign, and span 0.41 eV, or 32% of r²SCAN+rVV10's value. RPBE, without dispersion, has the same sign as r²SCAN+rVV10.", "zero_point_term_to_add_eV": {"r²SCAN+rVV10": 0.15}}, {"quantity": "reaction energy to the lowest product found", "definition": "The energy of the same bond's splitting, to the lowest product found, which another step's search on this surface had reached, and DFT relaxed again here. No path to that product was calculated. This case's series take this value. In it N75 is bonded to Al88, Al96, Al63 and Al87; N79 is bonded to H116, Al91, Al89 and Al67; Al87 is bonded to N74, F115, F107, N75, N83 and F106; F115 is bonded to Al92 and Al87; H116 is bonded to N79. The lowest product also has Al85–F114 formed, and N79–Al92 parted, which its energy includes.", "eV": {"r²SCAN+rVV10": -1.56, "HSE06-D3(BJ)": -1.32, "rev-vdW-DF2": -1.22, "RPBE": -0.63}, "agreement": "The slab's 3 methods with dispersion agree on the sign, and span 0.34 eV, or 22% of r²SCAN+rVV10's value. RPBE, without dispersion, has the same sign as r²SCAN+rVV10."}], "states": {"about": "All of these are r²SCAN+rVV10's, unless a key names another method. An atom's number is its place in the cell, and a bonded neighbour is any atom within about 1.3 times the sum of the covalent radii, which at a saddle can be a mere contact. Energies count from the surface before the step, with any arriving gas far away. An imaginary wavenumber is from DFT's curvature along a direction that the optimiser's model gave, so its size is roughly a lower limit. Stiff vibrations are the harmonic ones above 1300 cm⁻¹, of the atoms around the reacting bonds alone. A slab's gap and edges are those of the whole thin slab at its k-points, surface states and underside included, so they aren't the material's own. Where a molecule has no bound empty level, its LUMO is a state of its box. The dipole is the whole cell's, and is positive where its positive end is on top. Bader's charges are from VASP's smooth valence density, in basins that critic2 found, and in tests lay up to 0.23 e from those of our DFT code (about 6% of Si's, and 10% of H's). ", "in_order": [{"state": "the surface before the step", "is": "a minimum", "lengths_Å": {"Al87–N75": 1.95}, "bonded_neighbours_Å": {"N75": "Al88 1.91, Al96 1.93, Al63 1.94, Al87 1.95", "Al87": "N74 1.87, N83 1.95, N75 1.95, F106 2.10, F107 2.12"}, "bader_charges_e": {"N75": -2.37, "Al87": 2.44}, "gap_eV": {"r²SCAN+rVV10": 3.47, "HSE06-D3(BJ)": 3.95}, "band_edges_from_the_vacuum_eV": {"r²SCAN+rVV10": {"highest_filled": -8.38, "lowest_empty": -4.91}, "HSE06-D3(BJ)": {"highest_filled": -9.03, "lowest_empty": -5.08}}, "dipole_e_Å": -2.26}, {"state": "the arriving gas", "is": "a molecule of HF", "lengths_Å": {"F115–H116": 0.92}, "stiff_vibrations_per_cm": [4055], "bonded_neighbours_Å": {"F115": "H116 0.92", "H116": "F115 0.92"}, "bader_charges_e": {"F115": -0.77, "H116": 0.77}, "homo_lumo_gap_eV": {"r²SCAN+rVV10": 9.72, "HSE06-D3(BJ)": 10.73}}, {"state": "the adsorbed complex", "is": "a minimum off the path, the lowest that was found with the gas whole, which may lie at another site", "energy_eV": -1.76, "lengths_Å": {"F115–H116": 1.15, "F115–Al90": 1.78, "H116–F107": 1.16}, "stiff_vibrations_per_cm": [1383, 1404], "bonded_neighbours_Å": {"Al90": "F115 1.78, N78 1.87, N81 1.88, N74 1.89", "F107": "H116 1.16, Al87 1.77", "F115": "H116 1.15, Al90 1.78", "H116": "F115 1.15, F107 1.16"}, "bader_charges_e": {"Al90": 2.44, "F107": -0.81, "F115": -0.81, "H116": 0.76, "sum over the atoms from the gas": -0.05}, "gap_eV": {"r²SCAN+rVV10": 3.47, "HSE06-D3(BJ)": 3.95}, "dipole_e_Å": -2.58, "other_bonds_since_the_reactants": "Al90–F115 and F107–H116 formed, and Al87–F106, Al89–F108 and Al90–F107 parted"}, {"state": "the path's start", "is": "a minimum", "energy_eV": -1.56, "lengths_Å": {"Al87–F115": 1.82, "F115–H116": 1.07, "N75–H116": 2.62, "Al87–N75": 1.94}, "other_bonds_since_the_reactants": "F114–H116 formed, and Al87–F107 parted"}, {"state": "the saddle", "is": "a saddle", "energy_eV": -0.47, "lengths_Å": {"Al87–F115": 1.8, "F115–H116": 1.08, "N75–H116": 1.47, "Al87–N75": 2.19}, "angles_deg": {"H116–F115–Al87": 81, "N75–Al87–F115": 74}, "imaginary_wavenumber_per_cm": 707, "stiff_vibrations_per_cm": [1932], "bonded_neighbours_Å": {"N75": "Al88 1.92, Al96 1.96, Al63 2.00, Al87 2.19", "Al87": "F115 1.80, F106 1.98, N74 1.86, N83 1.88, N75 2.19", "F115": "H116 1.08, Al87 1.80", "H116": "F115 1.08"}, "bader_charges_e": {"N75": -2.3, "Al87": 2.46, "F115": -0.79, "H116": 0.65, "sum over the atoms from the gas": -0.14}, "gap_eV": {"r²SCAN+rVV10": 3.43, "HSE06-D3(BJ)": 3.9}, "dipole_e_Å": -2.44, "other_bonds_since_the_reactants": "Al87–F107 parted"}, {"state": "the path's end", "is": "a minimum", "energy_eV": -1.3, "lengths_Å": {"Al87–F115": 1.66, "F115–H116": 1.7, "N75–H116": 1.02, "Al87–N75": 3.0}, "stiff_vibrations_per_cm": [3419], "bonded_neighbours_Å": {"N75": "H116 1.02, Al88 1.88, Al96 1.91, Al63 1.92", "Al87": "F115 1.66, F106 1.79, N74 1.86, N83 1.89", "F115": "Al87 1.66", "H116": "N75 1.02"}, "bader_charges_e": {"N75": -2.04, "Al87": 2.45, "F115": -0.83, "H116": 0.41, "sum over the atoms from the gas": -0.42}, "gap_eV": {"r²SCAN+rVV10": 3.47, "HSE06-D3(BJ)": 3.95}, "dipole_e_Å": -2.54, "other_bonds_since_the_reactants": "Al87–F107 parted"}]}, "structures": {"about": "Positions in Å of the reacting groups and the atoms that hold them, with the vacuum along +z. The minima and saddles are r²SCAN+rVV10's. The slab is periodic in its plane, so two bonded atoms may be printed a cell apart.", "the path's start": "Al63 0.91 1.55 12.61; N74 3.61 0.01 14.41; N75 0.95 1.58 14.53; N83 0.93 -1.57 14.53; Al87 1.86 -0.03 15.12; Al88 1.87 3.20 14.94; Al96 -0.88 1.55 15.05; F106 3.17 -1.69 16.35; F114 -0.60 1.43 16.79; F115 1.34 0.19 16.85; H116 0.43 0.74 16.96", "the saddle": "Al63 0.91 1.54 12.67; N74 3.67 0.00 14.37; N75 0.94 1.58 14.67; N83 0.94 -1.59 14.53; Al87 2.03 -0.23 15.22; Al88 1.87 3.23 14.97; Al96 -0.98 1.61 15.11; F106 3.11 -1.49 16.30; F114 -0.92 1.82 16.77; F115 1.38 0.42 16.76; H116 0.99 1.17 16.08", "the path's end": "Al63 0.89 1.57 12.60; N74 3.69 -0.09 14.46; N75 0.77 1.83 14.50; N83 0.99 -1.65 14.59; Al87 2.24 -0.58 15.53; Al88 1.84 3.31 14.98; Al96 -1.03 1.66 15.14; F106 3.33 -1.63 16.48; F114 -1.05 1.90 16.79; F115 1.44 0.37 16.63; H116 1.10 1.11 15.14"}, "notes_on_the_results": {"doubts": ["The slab is undoped, so the field of the crystal's spontaneous polarisation isn't screened by carriers. Its lowest empty level lies at its back, which narrows its gap and can take an adsorbate's electron. In the pattern that was calculated for this cell, two F in three lean into uneven bridges.", "By the path's end, Al87–F107 parted too. The search didn't ask for that, and the energies include it."]}, "run_times": ["search for the step's paths with the learned potential PET-MAD and D3(BJ) (116 atoms): 622 s on 16 vCPUs (AMD EPYC).", "starts for a second search with the learned potential PET-MAD and D3(BJ) (116 atoms): 272 s on 8 vCPUs (AMD EPYC).", "searches for saddles and their ends with a learned potential, and not DFT (116 atoms): 54 s on one shared H100.", "r²SCAN+rVV10 relaxation in VASP, with the learned potential PET-MAD choosing the steps, 6 runs (114 to 116 atoms): 203 to 828 s each on 32 vCPUs (AMD EPYC, Intel Xeon).", "r²SCAN+rVV10 single point in VASP, after a rough start in RPBE, 9 runs (114 to 116 atoms): 168 to 744 s each on 32 vCPUs (AMD EPYC, Intel Xeon).", "r²SCAN+rVV10 relaxation of a molecule in VASP, with the learned potential PET-MAD choosing the steps (2 atoms): 112 s on 8 vCPUs (AMD EPYC).", "r²SCAN+rVV10 single point of a molecule in VASP, after a rough start in RPBE (2 atoms): 94 s on 8 vCPUs (AMD EPYC).", "r²SCAN+rVV10 search for saddles and their ends in VASP, with the learned potential PET-MAD choosing the steps (116 atoms): 3,822 s on 32 vCPUs (AMD EPYC).", "rev-vdW-DF2 single point in VASP, after a rough start in RPBE, 5 runs (114 to 116 atoms): 116 to 147 s each on 16 vCPUs (AMD EPYC, Intel Xeon).", "RPBE single point in VASP, after a rough start in RPBE, 5 runs (114 to 116 atoms): 104 to 126 s each on 16 vCPUs (AMD EPYC, Intel Xeon).", "HSE06-D3(BJ) single point in VASP, after a rough start in RPBE, 5 runs (114 to 116 atoms): 228 to 675 s each on 32 vCPUs (AMD EPYC, Intel Xeon).", "rev-vdW-DF2 single point of a molecule in VASP, after a rough start in RPBE (2 atoms): 34 s on 8 vCPUs (AMD EPYC).", "RPBE single point of a molecule in VASP, after a rough start in RPBE (2 atoms): 20 s on 8 vCPUs (AMD EPYC).", "HSE06-D3(BJ) single point of a molecule in VASP, after a rough start in RPBE (2 atoms): 30 s on 8 vCPUs (AMD EPYC).", "r²SCAN+rVV10 force constants by finite differences in VASP, 4 runs (114 to 116 atoms): 2,087 to 3,305 s each on 32 vCPUs (AMD EPYC, Intel Xeon).", "r²SCAN+rVV10 force constants by finite differences in VASP (2 atoms): 263 s on 8 vCPUs (AMD EPYC)."]}